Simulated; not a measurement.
{"material": "amorphous Zr₀.₆Be₀.₄O₁.₆ on 4H-SiC", "family": "amorphous insulators on GaN and silicon carbide", "design": {"channel": "4H-SiC", "host": "Zr", "guest": "Be", "share": 0.4, "nitrogen": 0}, "what": "one periodic stack of amorphous Zr₀.₆Be₀.₄O₁.₆ and 4H-SiC(0001), with two interfaces", "formula": "Be16Zr24C120H24O76Si120", "method": "Quenched from the melt with the learned potential PET-MAD, and partly relaxed in r²SCAN with the channel's inner planes held. The barriers use this stack's line-up, HSE06 edges for the channel, and dielectric-dependent PBE0 edges for the vibrating glass. The channel is two mirrored halves, whose backs are capped with hydrogen and face each other across a gap.", "check_against_measurements": {"summary": "Barriers for holes were compared with 18 photoemission values from three groups, mostly of simple oxides on GaN. A change of insulator within one group's values was 0.63 eV off, against 1.03 eV for predicting no change, but among the metal oxides alone it was hardly better than predicting no change. Barriers for electrons failed the same check (1.6 eV off, no better than no change), and oxynitrides, the interface's own dipole and the other properties are unchecked.", "properties": {"barrier for holes": {"bar": "missed, with an error in a change of 0.63 eV, where 0.5 was allowed and predicting no change gives 1.03", "least_change_taken_as_resolved": "0.65 eV"}}, "failed": {"barrier for electrons": "an error in a change of 1.63 eV, against a bar of 0.50 and 1.60 for predicting no change"}}, "known_limit": "Against 12 measured cases on GaN and SiC, ten of this method's conduction edges were within about 0.8 eV, as often high as low. MgO's was about 3 eV too low, and that of an oxide of Al and Ti 1.5 eV too high. So a change in the barrier for electrons between insulators was no better than predicting none.", "caveats": ["By our own rule, a cell is partly crystallised if its cations' strongest Bragg peak is over half a perfect crystal's. Glassy ones have 0.15 to 0.4 of it, and some lie between.", "The hybrid's gaps of these glasses can miss those of real films by about 2 eV either way. Silica's is 9.9 eV against a measured 8.9 (Afanas'ev and Stesmans, 2000), and MgO's barriers on GaN are 2.3 eV for holes and 0.1 for electrons, against a measured 1.2 and 2.8 (Supardan and colleagues, 2019)."], "quench_ps": 14.1, "partly_crystallised": false, "strongest_bragg_peak_of_the_cations": 0.268, "barriers_ev": {"electrons": 0.571, "holes": 2.315}, "r2scan_gap_at_one_k_point_ev": 2.582, "largest_force_left_ev_angstrom": 0.094, "structure_from_learned_potential": {"lattice_angstrom": [[9.228, 5.328, 0.0], [-9.228, 5.328, 0.0], [0.0, 0.0, 43.458]], "sites_fractional": [["Si", 0.9998, 0.5047, 0.631], ["Si", 0.1678, 0.8357, 0.6324], ["Si", 0.9948, 0.0018, 0.6324], ["Si", 0.1612, 0.332, 0.6309], ["Si", 0.3326, 0.6674, 0.631], ["Si", 0.3297, 0.1657, 0.63], ["Si", 0.4977, 0.4992, 0.6304], ["Si", 0.6694, 0.8322, 0.6324], ["Si", 0.5022, 0.0035, 0.6313], ["Si", 0.6653, 0.3306, 0.6289], ["Si", 0.8263, 0.6587, 0.6313], ["Si", 0.8301, 0.1677, 0.6275], ["C", 0.1676, 0.6701, 0.6167], ["C", 0.3332, 0.9993, 0.6166], ["C", 0.1626, 0.1653, 0.6166], ["C", 0.3306, 0.4989, 0.6168], ["C", 0.5024, 0.8352, 0.6178], ["C", 0.4982, 0.333, 0.6162], ["C", 0.6647, 0.6658, 0.6162], ["C", 0.8303, 0.9988, 0.6159], ["C", 0.6632, 0.1652, 0.6145], ["C", 0.8313, 0.4979, 0.6155], ["C", 0.997, 0.8321, 0.6188], ["C", 0.9982, 0.3364, 0.6157], ["Si", 0.1669, 0.6676, 0.5731], ["Si", 0.3332, 0.9992, 0.573], ["Si", 0.1655, 0.1661, 0.573], ["Si", 0.3327, 0.4997, 0.573], ["Si", 0.5008, 0.834, 0.5734], ["Si", 0.4997, 0.3335, 0.5726], ["Si", 0.6665, 0.6668, 0.5728], ["Si", 0.8326, 0.9991, 0.5727], ["Si", 0.6656, 0.1661, 0.5718], ["Si", 0.8332, 0.4998, 0.5725], ["Si", 0.9995, 0.8332, 0.5738], ["Si", 0.0, 0.3344, 0.5725], ["C", 0.1667, 0.5, 0.5583], ["C", 0.3333, 0.8333, 0.5583], ["C", 0.1667, 1.0, 0.5583], ["C", 0.3333, 0.3333, 0.5583], ["C", 0.5, 0.6667, 0.5583], ["C", 0.5, 0.1667, 0.5583], ["C", 0.6667, 0.5, 0.5583], ["C", 0.8333, 0.8333, 0.5583], ["C", 0.6667, 1.0, 0.5583], ["C", 0.8333, 0.3333, 0.5583], ["C", 0.0, 0.6667, 0.5583], ["C", 0.0, 0.1667, 0.5583], ["Si", 0.1667, 0.5, 0.5147], ["Si", 0.3333, 0.8333, 0.5147], ["Si", 0.1667, 1.0, 0.5147], ["Si", 0.3333, 0.3333, 0.5147], ["Si", 0.5, 0.6667, 0.5147], ["Si", 0.5, 0.1667, 0.5147], ["Si", 0.6667, 0.5, 0.5147], ["Si", 0.8333, 0.8333, 0.5147], ["Si", 0.6667, 1.0, 0.5147], ["Si", 0.8333, 0.3333, 0.5147], ["Si", 0.0, 0.6667, 0.5147], ["Si", 0.0, 0.1667, 0.5147], ["C", 0.1667, 0.6667, 0.5002], ["C", 0.3333, 0.0, 0.5002], ["C", 0.1667, 0.1667, 0.5002], ["C", 0.3333, 0.5, 0.5002], ["C", 0.5, 0.8333, 0.5002], ["C", 0.5, 0.3333, 0.5002], ["C", 0.6667, 0.6667, 0.5002], ["C", 0.8333, 0.0, 0.5002], ["C", 0.6667, 0.1667, 0.5002], ["C", 0.8333, 0.5, 0.5002], ["C", 0.0, 0.8333, 0.5002], ["C", 0.0, 0.3333, 0.5002], ["Si", 0.1667, 0.6667, 0.4568], ["Si", 0.3333, 0.0, 0.4568], ["Si", 0.1667, 0.1667, 0.4568], ["Si", 0.3333, 0.5, 0.4568], ["Si", 0.5, 0.8333, 0.4568], ["Si", 0.5, 0.3333, 0.4568], ["Si", 0.6667, 0.6667, 0.4568], ["Si", 0.8333, 0.0, 0.4568], ["Si", 0.6667, 0.1667, 0.4568], ["Si", 0.8333, 0.5, 0.4568], ["Si", 0.0, 0.8333, 0.4568], ["Si", 0.0, 0.3333, 0.4568], ["C", 1.0, 0.5, 0.4424], ["C", 0.1667, 0.8333, 0.4424], ["C", 0.0, 0.0, 0.4424], ["C", 0.1667, 0.3333, 0.4424], ["C", 0.3333, 0.6667, 0.4424], ["C", 0.3333, 0.1667, 0.4424], ["C", 0.5, 0.5, 0.4424], ["C", 0.6667, 0.8333, 0.4424], ["C", 0.5, 1.0, 0.4424], ["C", 0.6667, 0.3333, 0.4424], ["C", 0.8333, 0.6667, 0.4424], ["C", 0.8333, 0.1667, 0.4424], ["Si", 1.0, 0.5, 0.3988], ["Si", 0.1667, 0.8333, 0.3988], ["Si", 0.0, 0.0, 0.3988], ["Si", 0.1667, 0.3333, 0.3988], ["Si", 0.3333, 0.6667, 0.3988], ["Si", 0.3333, 0.1667, 0.3988], ["Si", 0.5, 0.5, 0.3988], ["Si", 0.6667, 0.8333, 0.3988], ["Si", 0.5, 1.0, 0.3988], ["Si", 0.6667, 0.3333, 0.3988], ["Si", 0.8333, 0.6667, 0.3988], ["Si", 0.8333, 0.1667, 0.3988], ["C", 0.1667, 0.6667, 0.3843], ["C", 0.3333, 0.0, 0.3843], ["C", 0.1667, 0.1667, 0.3843], ["C", 0.3333, 0.5, 0.3843], ["C", 0.5, 0.8333, 0.3843], ["C", 0.5, 0.3333, 0.3843], ["C", 0.6667, 0.6667, 0.3843], ["C", 0.8333, 0.0, 0.3843], ["C", 0.6667, 0.1667, 0.3843], ["C", 0.8333, 0.5, 0.3843], ["C", 0.0, 0.8333, 0.3843], ["C", 0.0, 0.3333, 0.3843], ["H", 0.1667, 0.6667, 0.3597], ["H", 0.3333, 0.0, 0.3597], ["H", 0.1667, 0.1667, 0.3597], ["H", 0.3333, 0.5, 0.3597], ["H", 0.5, 0.8333, 0.3597], ["H", 0.5, 0.3333, 0.3597], ["H", 0.6667, 0.6667, 0.3597], ["H", 0.8333, 0.0, 0.3597], ["H", 0.6667, 0.1667, 0.3597], ["H", 0.8333, 0.5, 0.3597], ["H", 0.0, 0.8333, 0.3597], ["H", 0.0, 0.3333, 0.3597], ["Si", 0.0026, 0.5027, 0.9995], ["Si", 0.1673, 0.8355, 0.0018], ["Si", 0.0011, 0.9983, 0.9988], ["Si", 0.1683, 0.335, 0.9979], ["Si", 0.3325, 0.6693, 0.9994], ["Si", 0.334, 0.1675, 0.0039], ["Si", 0.4957, 0.4989, 0.9994], ["Si", 0.6657, 0.833, 0.9987], ["Si", 0.4967, 0.0011, 0.9989], ["Si", 0.6696, 0.343, 0.0001], ["Si", 0.8401, 0.6718, 0.9996], ["Si", 0.834, 0.1662, 0.9964], ["C", 0.1677, 0.6682, 0.0147], ["C", 0.3338, 0.0002, 0.016], ["C", 0.1654, 0.1682, 0.0142], ["C", 0.3325, 0.5024, 0.0138], ["C", 0.5003, 0.8358, 0.0136], ["C", 0.5014, 0.3368, 0.0158], ["C", 0.6672, 0.6661, 0.0127], ["C", 0.8331, 0.0004, 0.0128], ["C", 0.6673, 0.1701, 0.0117], ["C", 0.8368, 0.5036, 0.0144], ["C", 0.0009, 0.8345, 0.0157], ["C", 0.9999, 0.3329, 0.0126], ["Si", 0.1668, 0.6666, 0.058], ["Si", 0.3336, 0.9997, 0.0587], ["Si", 0.1657, 0.167, 0.0578], ["Si", 0.333, 0.5003, 0.0575], ["Si", 0.5001, 0.8338, 0.0574], ["Si", 0.5007, 0.3345, 0.0585], ["Si", 0.6668, 0.6666, 0.0572], ["Si", 0.8333, 0.0002, 0.0569], ["Si", 0.667, 0.1672, 0.0568], ["Si", 0.834, 0.5007, 0.0578], ["Si", 0.9998, 0.8334, 0.0583], ["Si", 0.9998, 0.3327, 0.0569], ["C", 0.1667, 0.5, 0.0723], ["C", 0.3333, 0.8333, 0.0723], ["C", 0.1667, 1.0, 0.0723], ["C", 0.3333, 0.3333, 0.0723], ["C", 0.5, 0.6667, 0.0723], ["C", 0.5, 0.1667, 0.0723], ["C", 0.6667, 0.5, 0.0723], ["C", 0.8333, 0.8333, 0.0723], ["C", 0.6667, 1.0, 0.0723], ["C", 0.8333, 0.3333, 0.0723], ["C", 0.0, 0.6667, 0.0723], ["C", 0.0, 0.1667, 0.0723], ["Si", 0.1667, 0.5, 0.1159], ["Si", 0.3333, 0.8333, 0.1159], ["Si", 0.1667, 1.0, 0.1159], ["Si", 0.3333, 0.3333, 0.1159], ["Si", 0.5, 0.6667, 0.1159], ["Si", 0.5, 0.1667, 0.1159], ["Si", 0.6667, 0.5, 0.1159], ["Si", 0.8333, 0.8333, 0.1159], ["Si", 0.6667, 1.0, 0.1159], ["Si", 0.8333, 0.3333, 0.1159], ["Si", 0.0, 0.6667, 0.1159], ["Si", 0.0, 0.1667, 0.1159], ["C", 0.1667, 0.6667, 0.1304], ["C", 0.3333, 0.0, 0.1304], ["C", 0.1667, 0.1667, 0.1304], ["C", 0.3333, 0.5, 0.1304], ["C", 0.5, 0.8333, 0.1304], ["C", 0.5, 0.3333, 0.1304], ["C", 0.6667, 0.6667, 0.1304], ["C", 0.8333, 0.0, 0.1304], ["C", 0.6667, 0.1667, 0.1304], ["C", 0.8333, 0.5, 0.1304], ["C", 0.0, 0.8333, 0.1304], ["C", 0.0, 0.3333, 0.1304], ["Si", 0.1667, 0.6667, 0.1738], ["Si", 0.3333, 0.0, 0.1738], ["Si", 0.1667, 0.1667, 0.1738], ["Si", 0.3333, 0.5, 0.1738], ["Si", 0.5, 0.8333, 0.1738], ["Si", 0.5, 0.3333, 0.1738], ["Si", 0.6667, 0.6667, 0.1738], ["Si", 0.8333, 0.0, 0.1738], ["Si", 0.6667, 0.1667, 0.1738], ["Si", 0.8333, 0.5, 0.1738], ["Si", 0.0, 0.8333, 0.1738], ["Si", 0.0, 0.3333, 0.1738], ["C", 1.0, 0.5, 0.1882], ["C", 0.1667, 0.8333, 0.1882], ["C", 0.0, 0.0, 0.1882], ["C", 0.1667, 0.3333, 0.1882], ["C", 0.3333, 0.6667, 0.1882], ["C", 0.3333, 0.1667, 0.1882], ["C", 0.5, 0.5, 0.1882], ["C", 0.6667, 0.8333, 0.1882], ["C", 0.5, 1.0, 0.1882], ["C", 0.6667, 0.3333, 0.1882], ["C", 0.8333, 0.6667, 0.1882], ["C", 0.8333, 0.1667, 0.1882], ["Si", 1.0, 0.5, 0.2318], ["Si", 0.1667, 0.8333, 0.2318], ["Si", 0.0, 0.0, 0.2318], ["Si", 0.1667, 0.3333, 0.2318], ["Si", 0.3333, 0.6667, 0.2318], ["Si", 0.3333, 0.1667, 0.2318], ["Si", 0.5, 0.5, 0.2318], ["Si", 0.6667, 0.8333, 0.2318], ["Si", 0.5, 1.0, 0.2318], ["Si", 0.6667, 0.3333, 0.2318], ["Si", 0.8333, 0.6667, 0.2318], ["Si", 0.8333, 0.1667, 0.2318], ["C", 0.1667, 0.6667, 0.2463], ["C", 0.3333, 0.0, 0.2463], ["C", 0.1667, 0.1667, 0.2463], ["C", 0.3333, 0.5, 0.2463], ["C", 0.5, 0.8333, 0.2463], ["C", 0.5, 0.3333, 0.2463], ["C", 0.6667, 0.6667, 0.2463], ["C", 0.8333, 0.0, 0.2463], ["C", 0.6667, 0.1667, 0.2463], ["C", 0.8333, 0.5, 0.2463], ["C", 0.0, 0.8333, 0.2463], ["C", 0.0, 0.3333, 0.2463], ["H", 0.1667, 0.6667, 0.2709], ["H", 0.3333, 0.0, 0.2709], ["H", 0.1667, 0.1667, 0.2709], ["H", 0.3333, 0.5, 0.2709], ["H", 0.5, 0.8333, 0.2709], ["H", 0.5, 0.3333, 0.2709], ["H", 0.6667, 0.6667, 0.2709], ["H", 0.8333, 0.0, 0.2709], ["H", 0.6667, 0.1667, 0.2709], ["H", 0.8333, 0.5, 0.2709], ["H", 0.0, 0.8333, 0.2709], ["H", 0.0, 0.3333, 0.2709], ["O", 0.1979, 0.3348, 0.8228], ["O", 0.7224, 0.8767, 0.8403], ["Zr", 0.976, 0.2076, 0.6979], ["O", 0.4456, 0.2875, 0.9197], ["Zr", 0.3308, 0.0194, 0.9343], ["O", 0.8178, 0.4877, 0.7186], ["O", 0.8539, 0.9524, 0.8984], ["Be", 0.3072, 0.3276, 0.8489], ["O", 0.6629, 0.3135, 0.667], ["O", 0.165, 0.1279, 0.7819], ["Zr", 0.6056, 0.3272, 0.8872], ["O", 0.548, 0.8207, 0.7298], ["O", 0.3088, 0.8174, 0.9079], ["O", 0.2094, 0.9803, 0.7349], ["Zr", 0.9331, 0.3907, 0.8687], ["O", 0.7687, 0.5935, 0.8047], ["O", 0.0076, 0.0315, 0.8326], ["O", 0.8366, 0.0011, 0.721], ["O", 0.2736, 0.1723, 0.8425], ["Be", 0.841, 0.3599, 0.7343], ["Be", 0.6835, 0.1797, 0.6816], ["O", 0.3342, 0.5667, 0.908], ["O", 0.5932, 0.7107, 0.8916], ["O", 0.7474, 0.2646, 0.8994], ["Zr", 0.7269, 0.391, 0.8096], ["O", 0.0221, 0.6361, 0.8972], ["Be", 0.8576, 0.6141, 0.8833], ["O", 0.7995, 0.4751, 0.8581], ["O", 0.9221, 0.8142, 0.7135], ["Zr", 0.9898, 0.6665, 0.699], ["O", 0.1655, 0.8461, 0.964], ["Zr", 0.3511, 0.034, 0.698], ["O", 0.1088, 0.5579, 0.8477], ["O", 0.5578, 0.2929, 0.7831], ["Zr", 0.0482, 0.9966, 0.88], ["O", 0.114, 0.4737, 0.7781], ["Be", 0.4558, 0.5841, 0.8752], ["O", 0.1498, 0.1891, 0.8993], ["O", 0.4697, 0.2468, 0.7183], ["Zr", 0.5284, 0.833, 0.8229], ["O", 0.5056, 0.504, 0.6684], ["O", 0.4256, 0.6295, 0.8404], ["O", 0.6475, 0.8191, 0.9612], ["Zr", 0.2936, 0.3614, 0.9213], ["O", 0.4132, 0.4208, 0.8735], ["Be", 0.1486, 0.8008, 0.8904], ["O", 0.1099, 0.172, 0.727], ["O", 0.8769, 0.314, 0.8216], ["Zr", 0.6584, 0.0154, 0.7454], ["O", 0.0058, 0.9769, 0.9623], ["Zr", 0.1444, 0.5822, 0.9263], ["Zr", 0.5055, 0.7666, 0.9277], ["Be", 0.7645, 0.5335, 0.9436], ["O", 0.3399, 0.7451, 0.7943], ["O", 0.3432, 0.0158, 0.7959], ["O", 0.5177, 0.0302, 0.6701], ["Zr", 0.6262, 0.4425, 0.6995], ["O", 0.0543, 0.8185, 0.7818], ["O", 0.177, 0.8465, 0.6713], ["Be", 0.1526, 0.5324, 0.7371], ["O", 0.3044, 0.5279, 0.7321], ["O", 0.9436, 0.1918, 0.7799], ["Zr", 0.3673, 0.0502, 0.8417], ["O", 0.3253, 0.1551, 0.6672], ["O", 0.0159, 0.377, 0.726], ["O", 0.4786, 0.4715, 0.9615], ["O", 0.8513, 0.8958, 0.7832], ["O", 0.6636, 0.3784, 0.9625], ["Be", 0.4603, 0.9453, 0.8891], ["O", 0.8872, 0.1729, 0.8658], ["Be", 0.8444, 0.8953, 0.6927], ["O", 0.1678, 0.8936, 0.8593], ["Zr", 0.2292, 0.5424, 0.8188], ["O", 0.1129, 0.9059, 0.9148], ["O", 0.462, 0.9206, 0.8526], ["O", 0.6782, 0.8193, 0.671], ["O", 0.3465, 0.673, 0.6684], ["O", 0.8319, 0.1566, 0.9586], ["Be", 0.4251, 0.4988, 0.7449], ["O", 0.8092, 0.6297, 0.6687], ["Be", 0.7478, 0.8129, 0.8765], ["O", 0.145, 0.6781, 0.7318], ["Be", 0.1566, 0.1557, 0.8178], ["O", 0.0044, 0.5311, 0.668], ["O", 0.7366, 0.197, 0.7173], ["Zr", 0.4855, 0.6709, 0.6982], ["O", 0.3686, 0.3756, 0.7672], ["Zr", 0.815, 0.1172, 0.913], ["O", 0.1366, 0.3201, 0.6679], ["O", 0.6005, 0.9652, 0.9071], ["Be", 0.9382, 0.3427, 0.7864], ["Be", 0.4983, 0.3347, 0.9535], ["O", 0.7358, 0.5273, 0.9093], ["O", 0.8146, 0.1703, 0.6651], ["Zr", 0.2467, 0.8382, 0.7662], ["Zr", 0.1528, 0.3072, 0.7625], ["O", 0.3539, 0.1759, 0.9664], ["O", 0.435, 0.0815, 0.8917], ["O", 0.4479, 0.9959, 0.7405], ["O", 0.6559, 0.0047, 0.7935], ["Zr", 0.3798, 0.1842, 0.7631], ["O", 0.8669, 0.7599, 0.8655], ["O", 0.3279, 0.6718, 0.9613], ["O", 0.8629, 0.6797, 0.9614], ["O", 0.4723, 0.994, 0.9612], ["Zr", 0.8539, 0.0907, 0.8219], ["Zr", 0.9988, 0.9603, 0.7488], ["O", 0.5655, 0.2463, 0.8428], ["O", 0.1795, 0.3398, 0.9604], ["O", 0.8256, 0.3661, 0.7698], ["O", 0.0449, 0.3867, 0.9068], ["Zr", 0.9017, 0.7924, 0.8151], ["Be", 0.0224, 0.8503, 0.9491], ["O", 0.0104, 0.5149, 0.9621], ["O", 0.5639, 0.5607, 0.7258], ["O", 0.9697, 0.0087, 0.6695]]}, "structure_after_r2scan": {"lattice_angstrom": [[9.228, 5.328, 0.0], [-9.228, 5.328, 0.0], [0.0, 0.0, 43.458]], "sites_fractional": [["Si", 0.0001, 0.5035, 0.6309], ["Si", 0.1679, 0.8347, 0.6324], ["Si", 0.995, 0.0011, 0.6324], ["Si", 0.162, 0.3312, 0.6309], ["Si", 0.3331, 0.6663, 0.6312], ["Si", 0.3297, 0.1646, 0.6301], ["Si", 0.4984, 0.4981, 0.6304], ["Si", 0.6693, 0.831, 0.6323], ["Si", 0.5022, 0.0025, 0.6312], ["Si", 0.6659, 0.3297, 0.629], ["Si", 0.8267, 0.6578, 0.6314], ["Si", 0.8305, 0.1667, 0.6279], ["C", 0.1683, 0.6691, 0.6168], ["C", 0.3334, 0.9987, 0.6167], ["C", 0.1632, 0.1647, 0.6166], ["C", 0.3312, 0.4982, 0.6169], ["C", 0.5023, 0.8343, 0.618], ["C", 0.4984, 0.3319, 0.6164], ["C", 0.6652, 0.665, 0.6164], ["C", 0.8306, 0.9983, 0.6161], ["C", 0.6641, 0.1647, 0.6146], ["C", 0.8316, 0.4973, 0.6155], ["C", 0.9971, 0.8316, 0.619], ["C", 0.9986, 0.3352, 0.6159], ["Si", 0.1671, 0.6674, 0.5731], ["Si", 0.3333, 0.9991, 0.573], ["Si", 0.1656, 0.1659, 0.573], ["Si", 0.3327, 0.4994, 0.5731], ["Si", 0.5009, 0.8339, 0.5734], ["Si", 0.4997, 0.3332, 0.5727], ["Si", 0.6666, 0.6666, 0.5729], ["Si", 0.8325, 0.9989, 0.5727], ["Si", 0.6658, 0.166, 0.5719], ["Si", 0.8331, 0.4995, 0.5725], ["Si", 0.9995, 0.833, 0.5738], ["Si", 1.0, 0.3342, 0.5726], ["C", 0.1667, 0.5, 0.5583], ["C", 0.3333, 0.8333, 0.5583], ["C", 0.1667, 1.0, 0.5583], ["C", 0.3333, 0.3333, 0.5583], ["C", 0.5, 0.6667, 0.5583], ["C", 0.5, 0.1667, 0.5583], ["C", 0.6667, 0.5, 0.5583], ["C", 0.8333, 0.8333, 0.5583], ["C", 0.6667, 1.0, 0.5583], ["C", 0.8333, 0.3333, 0.5583], ["C", 0.0, 0.6667, 0.5583], ["C", 0.0, 0.1667, 0.5583], ["Si", 0.1667, 0.5, 0.5147], ["Si", 0.3333, 0.8333, 0.5147], ["Si", 0.1667, 1.0, 0.5147], ["Si", 0.3333, 0.3333, 0.5147], ["Si", 0.5, 0.6667, 0.5147], ["Si", 0.5, 0.1667, 0.5147], ["Si", 0.6667, 0.5, 0.5147], ["Si", 0.8333, 0.8333, 0.5147], ["Si", 0.6667, 1.0, 0.5147], ["Si", 0.8333, 0.3333, 0.5147], ["Si", 0.0, 0.6667, 0.5147], ["Si", 0.0, 0.1667, 0.5147], ["C", 0.1667, 0.6667, 0.5002], ["C", 0.3333, 0.0, 0.5002], ["C", 0.1667, 0.1667, 0.5002], ["C", 0.3333, 0.5, 0.5002], ["C", 0.5, 0.8333, 0.5002], ["C", 0.5, 0.3333, 0.5002], ["C", 0.6667, 0.6667, 0.5002], ["C", 0.8333, 0.0, 0.5002], ["C", 0.6667, 0.1667, 0.5002], ["C", 0.8333, 0.5, 0.5002], ["C", 0.0, 0.8333, 0.5002], ["C", 0.0, 0.3333, 0.5002], ["Si", 0.1667, 0.6667, 0.4568], ["Si", 0.3333, 0.0, 0.4568], ["Si", 0.1667, 0.1667, 0.4568], ["Si", 0.3333, 0.5, 0.4568], ["Si", 0.5, 0.8333, 0.4568], ["Si", 0.5, 0.3333, 0.4568], ["Si", 0.6667, 0.6667, 0.4568], ["Si", 0.8333, 0.0, 0.4568], ["Si", 0.6667, 0.1667, 0.4568], ["Si", 0.8333, 0.5, 0.4568], ["Si", 0.0, 0.8333, 0.4568], ["Si", 0.0, 0.3333, 0.4568], ["C", 1.0, 0.5, 0.4424], ["C", 0.1667, 0.8333, 0.4424], ["C", 0.0, 0.0, 0.4424], ["C", 0.1667, 0.3333, 0.4424], ["C", 0.3333, 0.6667, 0.4424], ["C", 0.3333, 0.1667, 0.4424], ["C", 0.5, 0.5, 0.4424], ["C", 0.6667, 0.8333, 0.4424], ["C", 0.5, 1.0, 0.4424], ["C", 0.6667, 0.3333, 0.4424], ["C", 0.8333, 0.6667, 0.4424], ["C", 0.8333, 0.1667, 0.4424], ["Si", 1.0, 0.5, 0.3988], ["Si", 0.1667, 0.8333, 0.3988], ["Si", 0.0, 0.0, 0.3988], ["Si", 0.1667, 0.3333, 0.3988], ["Si", 0.3333, 0.6667, 0.3988], ["Si", 0.3333, 0.1667, 0.3988], ["Si", 0.5, 0.5, 0.3988], ["Si", 0.6667, 0.8333, 0.3988], ["Si", 0.5, 1.0, 0.3988], ["Si", 0.6667, 0.3333, 0.3988], ["Si", 0.8333, 0.6667, 0.3988], ["Si", 0.8333, 0.1667, 0.3988], ["C", 0.1667, 0.6667, 0.3843], ["C", 0.3333, 0.0, 0.3843], ["C", 0.1667, 0.1667, 0.3843], ["C", 0.3333, 0.5, 0.3843], ["C", 0.5, 0.8333, 0.3843], ["C", 0.5, 0.3333, 0.3843], ["C", 0.6667, 0.6667, 0.3843], ["C", 0.8333, 0.0, 0.3843], ["C", 0.6667, 0.1667, 0.3843], ["C", 0.8333, 0.5, 0.3843], ["C", 0.0, 0.8333, 0.3843], ["C", 0.0, 0.3333, 0.3843], ["H", 0.1667, 0.6667, 0.3597], ["H", 0.3333, 0.0, 0.3597], ["H", 0.1667, 0.1667, 0.3597], ["H", 0.3333, 0.5, 0.3597], ["H", 0.5, 0.8333, 0.3597], ["H", 0.5, 0.3333, 0.3597], ["H", 0.6667, 0.6667, 0.3597], ["H", 0.8333, 0.0, 0.3597], ["H", 0.6667, 0.1667, 0.3597], ["H", 0.8333, 0.5, 0.3597], ["H", 0.0, 0.8333, 0.3597], ["H", 0.0, 0.3333, 0.3597], ["Si", 0.0027, 0.5021, 0.9997], ["Si", 0.1676, 0.8351, 0.0021], ["Si", 0.0009, 0.9976, 0.9989], ["Si", 0.1687, 0.3349, 0.9981], ["Si", 0.3327, 0.6688, 0.9995], ["Si", 0.334, 0.1668, 0.0036], ["Si", 0.496, 0.4982, 0.9996], ["Si", 0.6653, 0.8322, 0.9989], ["Si", 0.4971, 0.0006, 0.9994], ["Si", 0.6701, 0.342, 0.0003], ["Si", 0.8401, 0.6711, 0.9998], ["Si", 0.8343, 0.1657, 0.9968], ["C", 0.1679, 0.6678, 0.0147], ["C", 0.3341, 0.0002, 0.016], ["C", 0.1658, 0.1677, 0.014], ["C", 0.333, 0.5022, 0.0139], ["C", 0.5003, 0.8351, 0.0137], ["C", 0.5014, 0.3359, 0.0157], ["C", 0.6674, 0.6657, 0.0127], ["C", 0.8332, 0.9997, 0.0128], ["C", 0.6678, 0.1697, 0.0118], ["C", 0.8372, 0.5031, 0.0145], ["C", 0.0011, 0.8342, 0.0157], ["C", 0.0002, 0.3326, 0.0126], ["Si", 0.1669, 0.6666, 0.058], ["Si", 0.3335, 0.9996, 0.0587], ["Si", 0.1657, 0.1668, 0.0576], ["Si", 0.3331, 0.5003, 0.0575], ["Si", 0.4999, 0.8336, 0.0575], ["Si", 0.5006, 0.3342, 0.0585], ["Si", 0.6668, 0.6663, 0.0572], ["Si", 0.8333, 1.0, 0.0569], ["Si", 0.667, 0.1671, 0.0569], ["Si", 0.8342, 0.5006, 0.0579], ["Si", 0.9998, 0.8332, 0.0583], ["Si", 0.9999, 0.3327, 0.0569], ["C", 0.1667, 0.5, 0.0723], ["C", 0.3333, 0.8333, 0.0723], ["C", 0.1667, 1.0, 0.0723], ["C", 0.3333, 0.3333, 0.0723], ["C", 0.5, 0.6667, 0.0723], ["C", 0.5, 0.1667, 0.0723], ["C", 0.6667, 0.5, 0.0723], ["C", 0.8333, 0.8333, 0.0723], ["C", 0.6667, 1.0, 0.0723], ["C", 0.8333, 0.3333, 0.0723], ["C", 0.0, 0.6667, 0.0723], ["C", 0.0, 0.1667, 0.0723], ["Si", 0.1667, 0.5, 0.1159], ["Si", 0.3333, 0.8333, 0.1159], ["Si", 0.1667, 1.0, 0.1159], ["Si", 0.3333, 0.3333, 0.1159], ["Si", 0.5, 0.6667, 0.1159], ["Si", 0.5, 0.1667, 0.1159], ["Si", 0.6667, 0.5, 0.1159], ["Si", 0.8333, 0.8333, 0.1159], ["Si", 0.6667, 1.0, 0.1159], ["Si", 0.8333, 0.3333, 0.1159], ["Si", 0.0, 0.6667, 0.1159], ["Si", 0.0, 0.1667, 0.1159], ["C", 0.1667, 0.6667, 0.1304], ["C", 0.3333, 0.0, 0.1304], ["C", 0.1667, 0.1667, 0.1304], ["C", 0.3333, 0.5, 0.1304], ["C", 0.5, 0.8333, 0.1304], ["C", 0.5, 0.3333, 0.1304], ["C", 0.6667, 0.6667, 0.1304], ["C", 0.8333, 0.0, 0.1304], ["C", 0.6667, 0.1667, 0.1304], ["C", 0.8333, 0.5, 0.1304], ["C", 0.0, 0.8333, 0.1304], ["C", 0.0, 0.3333, 0.1304], ["Si", 0.1667, 0.6667, 0.1738], ["Si", 0.3333, 0.0, 0.1738], ["Si", 0.1667, 0.1667, 0.1738], ["Si", 0.3333, 0.5, 0.1738], ["Si", 0.5, 0.8333, 0.1738], ["Si", 0.5, 0.3333, 0.1738], ["Si", 0.6667, 0.6667, 0.1738], ["Si", 0.8333, 0.0, 0.1738], ["Si", 0.6667, 0.1667, 0.1738], ["Si", 0.8333, 0.5, 0.1738], ["Si", 0.0, 0.8333, 0.1738], ["Si", 0.0, 0.3333, 0.1738], ["C", 1.0, 0.5, 0.1882], ["C", 0.1667, 0.8333, 0.1882], ["C", 0.0, 0.0, 0.1882], ["C", 0.1667, 0.3333, 0.1882], ["C", 0.3333, 0.6667, 0.1882], ["C", 0.3333, 0.1667, 0.1882], ["C", 0.5, 0.5, 0.1882], ["C", 0.6667, 0.8333, 0.1882], ["C", 0.5, 1.0, 0.1882], ["C", 0.6667, 0.3333, 0.1882], ["C", 0.8333, 0.6667, 0.1882], ["C", 0.8333, 0.1667, 0.1882], ["Si", 1.0, 0.5, 0.2318], ["Si", 0.1667, 0.8333, 0.2318], ["Si", 0.0, 0.0, 0.2318], ["Si", 0.1667, 0.3333, 0.2318], ["Si", 0.3333, 0.6667, 0.2318], ["Si", 0.3333, 0.1667, 0.2318], ["Si", 0.5, 0.5, 0.2318], ["Si", 0.6667, 0.8333, 0.2318], ["Si", 0.5, 1.0, 0.2318], ["Si", 0.6667, 0.3333, 0.2318], ["Si", 0.8333, 0.6667, 0.2318], ["Si", 0.8333, 0.1667, 0.2318], ["C", 0.1667, 0.6667, 0.2463], ["C", 0.3333, 0.0, 0.2463], ["C", 0.1667, 0.1667, 0.2463], ["C", 0.3333, 0.5, 0.2463], ["C", 0.5, 0.8333, 0.2463], ["C", 0.5, 0.3333, 0.2463], ["C", 0.6667, 0.6667, 0.2463], ["C", 0.8333, 0.0, 0.2463], ["C", 0.6667, 0.1667, 0.2463], ["C", 0.8333, 0.5, 0.2463], ["C", 0.0, 0.8333, 0.2463], ["C", 0.0, 0.3333, 0.2463], ["H", 0.1667, 0.6667, 0.2709], ["H", 0.3333, 0.0, 0.2709], ["H", 0.1667, 0.1667, 0.2709], ["H", 0.3333, 0.5, 0.2709], ["H", 0.5, 0.8333, 0.2709], ["H", 0.5, 0.3333, 0.2709], ["H", 0.6667, 0.6667, 0.2709], ["H", 0.8333, 0.0, 0.2709], ["H", 0.6667, 0.1667, 0.2709], ["H", 0.8333, 0.5, 0.2709], ["H", 0.0, 0.8333, 0.2709], ["H", 0.0, 0.3333, 0.2709], ["O", 0.2057, 0.3342, 0.8226], ["O", 0.7255, 0.8753, 0.84], ["Zr", 0.9807, 0.2058, 0.6974], ["O", 0.4527, 0.2917, 0.9198], ["Zr", 0.3325, 0.0164, 0.9347], ["O", 0.8188, 0.485, 0.7185], ["O", 0.8589, 0.9551, 0.8977], ["Be", 0.3127, 0.3267, 0.8487], ["O", 0.6634, 0.3115, 0.6671], ["O", 0.168, 0.1259, 0.7821], ["Zr", 0.6086, 0.3286, 0.8872], ["O", 0.5482, 0.8157, 0.73], ["O", 0.3138, 0.8179, 0.908], ["O", 0.211, 0.9781, 0.7353], ["Zr", 0.9347, 0.3903, 0.8687], ["O", 0.7652, 0.5904, 0.8049], ["O", 0.0096, 0.0313, 0.8326], ["O", 0.8378, 0.9994, 0.721], ["O", 0.2733, 0.1686, 0.8437], ["Be", 0.8421, 0.3573, 0.7341], ["Be", 0.6847, 0.1785, 0.6817], ["O", 0.3348, 0.564, 0.9083], ["O", 0.5962, 0.7113, 0.8917], ["O", 0.7486, 0.2638, 0.8992], ["Zr", 0.7294, 0.3899, 0.8094], ["O", 0.0262, 0.6348, 0.8971], ["Be", 0.8616, 0.6145, 0.8832], ["O", 0.8036, 0.4761, 0.858], ["O", 0.9244, 0.8136, 0.7134], ["Zr", 0.9908, 0.6632, 0.6986], ["O", 0.1669, 0.8466, 0.9642], ["Zr", 0.3504, 0.0312, 0.6976], ["O", 0.1166, 0.5531, 0.8489], ["O", 0.5607, 0.2809, 0.7831], ["Zr", 0.0536, 0.9969, 0.88], ["O", 0.1169, 0.4721, 0.7782], ["Be", 0.4592, 0.5845, 0.8751], ["O", 0.1546, 0.1859, 0.9006], ["O", 0.4703, 0.2433, 0.7183], ["Zr", 0.5312, 0.8331, 0.8228], ["O", 0.5061, 0.5012, 0.6686], ["O", 0.4301, 0.6307, 0.8406], ["O", 0.6459, 0.8179, 0.9613], ["Zr", 0.2986, 0.3612, 0.9222], ["O", 0.4165, 0.4211, 0.8734], ["Be", 0.1529, 0.7994, 0.8907], ["O", 0.1117, 0.17, 0.7273], ["O", 0.8817, 0.3172, 0.8215], ["Zr", 0.6571, 0.0119, 0.7452], ["O", 0.0057, 0.9759, 0.9624], ["Zr", 0.1442, 0.5767, 0.9267], ["Zr", 0.5057, 0.766, 0.9278], ["Be", 0.7685, 0.5328, 0.9439], ["O", 0.3414, 0.743, 0.7944], ["O", 0.3407, 0.0107, 0.7963], ["O", 0.5179, 0.029, 0.6701], ["Zr", 0.6269, 0.4395, 0.6995], ["O", 0.0535, 0.8144, 0.7825], ["O", 0.1769, 0.8438, 0.6713], ["Be", 0.152, 0.528, 0.7374], ["O", 0.3042, 0.5214, 0.7326], ["O", 0.9508, 0.1939, 0.7808], ["Zr", 0.3706, 0.0485, 0.8418], ["O", 0.3243, 0.1532, 0.6674], ["O", 0.0159, 0.3732, 0.7259], ["O", 0.4788, 0.4697, 0.9616], ["O", 0.8516, 0.8948, 0.7828], ["O", 0.6661, 0.3787, 0.9627], ["Be", 0.4668, 0.9481, 0.8893], ["O", 0.8864, 0.173, 0.8654], ["Be", 0.8462, 0.8951, 0.6927], ["O", 0.1729, 0.8919, 0.8597], ["Zr", 0.234, 0.5408, 0.8188], ["O", 0.1135, 0.9024, 0.9149], ["O", 0.4698, 0.9242, 0.8528], ["O", 0.6787, 0.8181, 0.6711], ["O", 0.3473, 0.671, 0.6687], ["O", 0.8324, 0.1561, 0.959], ["Be", 0.4271, 0.4948, 0.7449], ["O", 0.8104, 0.6286, 0.6689], ["Be", 0.7514, 0.8137, 0.8766], ["O", 0.1438, 0.673, 0.7321], ["Be", 0.1598, 0.1535, 0.818], ["O", 0.005, 0.5288, 0.6679], ["O", 0.7328, 0.1945, 0.7176], ["Zr", 0.4872, 0.6678, 0.698], ["O", 0.3745, 0.373, 0.7674], ["Zr", 0.8201, 0.1202, 0.9134], ["O", 0.14, 0.3203, 0.668], ["O", 0.6049, 0.9664, 0.9077], ["Be", 0.9432, 0.3433, 0.7864], ["Be", 0.5015, 0.3347, 0.9538], ["O", 0.7415, 0.5275, 0.9095], ["O", 0.8158, 0.1691, 0.6656], ["Zr", 0.2458, 0.8338, 0.7663], ["Zr", 0.1581, 0.3064, 0.7627], ["O", 0.3557, 0.1751, 0.966], ["O", 0.4383, 0.082, 0.892], ["O", 0.4463, 0.9907, 0.7406], ["O", 0.6597, 0.0044, 0.7931], ["Zr", 0.3822, 0.18, 0.7631], ["O", 0.8708, 0.7599, 0.8655], ["O", 0.3278, 0.6707, 0.9613], ["O", 0.8648, 0.6794, 0.9616], ["O", 0.4733, 0.9933, 0.9615], ["Zr", 0.8567, 0.091, 0.8219], ["Zr", 0.0, 0.9582, 0.7488], ["O", 0.5662, 0.2477, 0.8428], ["O", 0.1808, 0.3419, 0.9604], ["O", 0.8312, 0.3672, 0.7696], ["O", 0.0403, 0.3799, 0.9074], ["Zr", 0.8988, 0.7904, 0.8149], ["Be", 0.0235, 0.8496, 0.9494], ["O", 0.0107, 0.514, 0.9622], ["O", 0.5654, 0.5578, 0.7258], ["O", 0.9711, 0.0092, 0.6696]]}, "definitions": "The barrier for holes is the channel's valence edge less the insulator's, and that for electrons is the insulator's conduction edge less the channel's. By our own rule, the glass's valence edge passes over one filled level for every 20 anions, which in oxides usually puts it 0.2 to 0.7 eV under the highest, and with nitrogen can put it further. Its conduction edge passes over up to as many empty levels that are spread over fewer than ten atoms.", "run_times": ["r²SCAN and HSE06 on the channel's crystal (8 atoms): 8 s on 16 vCPUs (Intel Xeon).", "melt, quench and vibrations of the glass with PET-MAD, 6 runs (112 atoms): 928 to 2,908 s each on 4 vCPUs (AMD EPYC, Intel Xeon).", "r²SCAN relaxation of the glass in the DFT code, 6 runs (112 atoms): 123 to 518 s each on 16 vCPUs (AMD EPYC, Intel Xeon).", "levels of the glass in the DFT code, once with HSE06 and twice with dielectric-dependent PBE0, 6 runs (112 atoms): 286 to 449 s each on 16 vCPUs (AMD EPYC, Intel Xeon).", "melt and quench of the insulator on the channel with PET-MAD, 10 runs (284 atoms): 678 to 1,928 s each on 16 vCPUs (Intel Xeon).", "r²SCAN relaxation of the stack in the DFT code, 10 runs (380 atoms): 166 to 550 s each on 16 vCPUs (AMD EPYC, Intel Xeon)."]}